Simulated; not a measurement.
{"material": "amorphous Al₀.₉Hf₀.₁O₁.₅₅ on monolayer MoTe₂", "family": "amorphous insulators on monolayer channels", "design": {"channel": "MoTe2", "host": "Al", "guest": "Hf", "share": 0.1, "nitrogen": 0}, "what": "one cell of amorphous Al₀.₉Hf₀.₁O₁.₅₅", "formula": "Al42Hf5O73", "method": "Quenched from the melt with the learned potential PET-MAD, which also gave the vibrations, and relaxed with its cell in r²SCAN (our DFT code). The gap with vibrations is from one snapshot, so its difference from the gap at rest is noisy. A gap is at Γ. It passes over one filled level for every 20 anions, and up to as many empty ones that are spread over fewer than ten atoms. Our DFT code is version 0.2.0, and VASP is version 6.6.1, in our patched build r10. PET-MAD gives forces in two ways, as the gradient of its energy and by a quicker direct prediction, which needn't agree with it. This cell was quenched with the gradient, and the glasses in the method's own check against measurements with the direct forces. The optical permittivity is from r²SCAN in VASP.", "check_against_measurements": {"summary": "This method failed its check, against 20 barriers for holes by photoemission on MoS₂ and WS₂ of one or more layers. A change of insulator was 1.31 eV off (root mean square), where 0.5 was allowed and predicting no change gives 1.28. The values were 1.0 eV off, and the worst, one each of TiO₂ and ZnO, 2.5 eV. Three changes of channel on silica were 0.95 eV off, against 0.57. Six conduction edges by internal photoemission were from 0.4 eV too low to 1.4 eV too high. These figures are from before hydrogen was tethered to the anions in the melt. The channel's gap, which the barrier for electrons subtracts, is unchecked, as are the density, the permittivity and the bonds.", "properties": {}}, "caveats": ["By our own rule, a cell is partly crystallised if its cations' strongest Bragg peak is over half a perfect crystal's. Glassy ones have 0.15 to 0.4 of it, and some lie between.", "The hybrid's gaps of these glasses can miss those of real films by about 2 eV either way. Silica's is 9.9 eV against a measured 8.9 (Afanas'ev and Stesmans, 2000)."], "quench_ps": 13.8, "partly_crystallised": false, "density_g_cm3": 3.679, "optical_permittivity_zz": 2.751, "gap_ev": {"r2scan": 4.307, "hse06": 5.371, "dielectric_dependent_pbe0": 7.237, "dielectric_dependent_pbe0_with_vibrations": 6.992}, "cations": {"Al": {"anions_around": 4.429, "median_bond_angstrom": 1.802}, "Hf": {"anions_around": 6.4, "median_bond_angstrom": 2.13}}, "largest_force_left_ev_angstrom": 0.02, "structure_from_learned_potential": {"lattice_angstrom": [[11.374, 0.0, 0.0], [0.0, 11.374, 0.0], [0.0, 0.0, 11.374]], "sites_fractional": [["O", 0.7171, 0.5871, 0.2541], ["O", 0.3886, 0.0533, 0.5545], ["O", 0.1245, 0.6569, 0.3592], ["O", 0.7217, 0.9079, 0.8789], ["Al", 0.6579, 0.284, 0.4162], ["O", 0.04, 0.5561, 0.7293], ["Al", 0.5877, 0.5595, 0.8088], ["O", 0.7549, 0.52, 0.5763], ["Al", 0.5145, 0.2555, 0.2277], ["O", 0.111, 0.2997, 0.3082], ["O", 0.2746, 0.4483, 0.4402], ["O", 0.7701, 0.1799, 0.3953], ["Al", 0.6598, 0.0416, 0.8185], ["O", 0.1828, 0.1175, 0.1771], ["Al", 0.4879, 0.0616, 0.4258], ["O", 0.3406, 0.6367, 0.0397], ["Al", 0.7691, 0.4367, 0.2068], ["Al", 0.0941, 0.0268, 0.2597], ["Al", 0.2405, 0.811, 0.7786], ["Al", 0.4034, 0.8136, 0.2919], ["Al", 0.5771, 0.8411, 0.868], ["O", 0.3013, 0.1229, 0.7589], ["Al", 0.8781, 0.7841, 0.5127], ["Al", 0.164, 0.3442, 0.4433], ["O", 0.1912, 0.4896, 0.9224], ["Al", 0.3918, 0.999, 0.7027], ["Al", 0.0678, 0.904, 0.9294], ["O", 0.8639, 0.6654, 0.8933], ["Al", 0.0407, 0.7734, 0.1218], ["O", 0.2001, 0.2176, 0.5314], ["O", 0.5305, 0.2057, 0.3789], ["Al", 0.9881, 0.3322, 0.2143], ["O", 0.9641, 0.4468, 0.9261], ["O", 0.7303, 0.0417, 0.1731], ["O", 0.6198, 0.0112, 0.5083], ["O", 0.3056, 0.6421, 0.5433], ["Al", 0.7678, 0.7328, 0.2256], ["Al", 0.3546, 0.5538, 0.1655], ["O", 0.5131, 0.9278, 0.3394], ["O", 0.324, 0.5018, 0.7435], ["O", 0.0201, 0.8473, 0.4728], ["O", 0.3313, 0.7112, 0.8445], ["Al", 0.7399, 0.3924, 0.6678], ["Al", 0.2625, 0.0879, 0.4656], ["O", 0.951, 0.0593, 0.3083], ["O", 0.5396, 0.2972, 0.0739], ["O", 0.8526, 0.2694, 0.1921], ["O", 0.8457, 0.9473, 0.5215], ["O", 0.1237, 0.3093, 0.732], ["O", 0.5304, 0.742, 0.2297], ["O", 0.5058, 0.091, 0.1592], ["Al", 0.1358, 0.8164, 0.3777], ["Hf", 0.341, 0.8125, 0.0158], ["O", 0.8911, 0.3642, 0.6761], ["O", 0.1355, 0.0189, 0.4165], ["O", 0.6499, 0.3584, 0.279], ["O", 0.0393, 0.3961, 0.5169], ["O", 0.1006, 0.873, 0.2364], ["O", 0.5842, 0.136, 0.9022], ["Hf", 0.609, 0.9218, 0.1717], ["Al", 0.8205, 0.1301, 0.2563], ["Al", 0.0065, 0.2765, 0.6211], ["Hf", 0.9311, 0.5355, 0.5773], ["O", 0.5441, 0.5506, 0.4312], ["Al", 0.6303, 0.6254, 0.539], ["O", 0.0834, 0.3337, 0.0935], ["Al", 0.2651, 0.2507, 0.676], ["O", 0.5484, 0.5576, 0.6601], ["O", 0.5299, 0.951, 0.7618], ["O", 0.5128, 0.7742, 0.5146], ["O", 0.1611, 0.8219, 0.0243], ["O", 0.9228, 0.4694, 0.2499], ["O", 0.0708, 0.6143, 0.1299], ["O", 0.2464, 0.4489, 0.1602], ["Hf", 0.3965, 0.4846, 0.5942], ["O", 0.3427, 0.1219, 0.0102], ["Al", 0.4951, 0.1598, 0.0152], ["Al", 0.8045, 0.8022, 0.9612], ["Al", 0.5621, 0.5966, 0.2836], ["Al", 0.8237, 0.5058, 0.9234], ["O", 0.5015, 0.5065, 0.1685], ["O", 0.7232, 0.7495, 0.5124], ["O", 0.7219, 0.7904, 0.0894], ["Al", 0.3414, 0.0811, 0.1841], ["Al", 0.629, 0.8621, 0.4457], ["O", 0.6783, 0.2897, 0.57], ["Al", 0.1225, 0.4845, 0.0621], ["O", 0.0844, 0.804, 0.8021], ["Al", 0.0804, 0.4371, 0.8226], ["O", 0.6174, 0.6996, 0.8485], ["O", 0.9598, 0.1409, 0.5604], ["O", 0.2914, 0.8303, 0.4074], ["Al", 0.9768, 0.6897, 0.7811], ["Al", 0.983, 0.0082, 0.4666], ["O", 0.3482, 0.0753, 0.343], ["Al", 0.2485, 0.0735, 0.8992], ["O", 0.4907, 0.4987, 0.9161], ["O", 0.7562, 0.1098, 0.7285], ["Hf", 0.7665, 0.0998, 0.5613], ["O", 0.7155, 0.4638, 0.8104], ["O", 0.9184, 0.631, 0.4331], ["O", 0.9457, 0.852, 0.0077], ["O", 0.9197, 0.7321, 0.2208], ["Al", 0.9882, 0.6094, 0.2875], ["O", 0.7158, 0.8489, 0.3118], ["O", 0.0999, 0.0485, 0.9084], ["O", 0.3483, 0.903, 0.1716], ["Al", 0.3328, 0.5598, 0.8876], ["O", 0.3589, 0.2527, 0.2102], ["Al", 0.5684, 0.4434, 0.0411], ["Al", 0.2579, 0.5969, 0.4029], ["O", 0.3894, 0.3164, 0.6219], ["O", 0.306, 0.8692, 0.6532], ["O", 0.3493, 0.6452, 0.2893], ["Al", 0.3641, 0.7833, 0.539], ["O", 0.5106, 0.8738, 0.0042], ["O", 0.9093, 0.7089, 0.6467], ["O", 0.7289, 0.468, 0.0493], ["O", 0.2999, 0.9267, 0.8697], ["Al", 0.2127, 0.2879, 0.1815]]}, "structure_after_r2scan": {"lattice_angstrom": [[11.455, 0.025, -0.181], [0.025, 10.928, -0.126], [-0.181, -0.126, 11.518]], "sites_fractional": [["O", 0.7202, 0.5855, 0.2557], ["O", 0.3905, 0.0476, 0.5553], ["O", 0.1245, 0.6557, 0.3624], ["O", 0.7193, 0.914, 0.8852], ["Al", 0.6597, 0.2892, 0.4145], ["O", 0.0352, 0.559, 0.7346], ["Al", 0.5859, 0.552, 0.8083], ["O", 0.7548, 0.5231, 0.5816], ["Al", 0.5138, 0.2597, 0.2275], ["O", 0.1105, 0.2978, 0.3068], ["O", 0.2795, 0.4422, 0.4315], ["O", 0.7715, 0.1812, 0.3941], ["Al", 0.6593, 0.0483, 0.8166], ["O", 0.1846, 0.1156, 0.1756], ["Al", 0.4857, 0.0674, 0.4308], ["O", 0.3443, 0.6322, 0.032], ["Al", 0.7719, 0.4313, 0.2041], ["Al", 0.0971, 0.0322, 0.2623], ["Al", 0.2341, 0.8082, 0.7748], ["Al", 0.4014, 0.8093, 0.2938], ["Al", 0.5757, 0.8448, 0.8729], ["O", 0.3102, 0.1369, 0.7628], ["Al", 0.8778, 0.7856, 0.5092], ["Al", 0.162, 0.3448, 0.4429], ["O", 0.1898, 0.4775, 0.9199], ["Al", 0.3922, 0.0053, 0.7038], ["Al", 0.068, 0.9136, 0.9337], ["O", 0.861, 0.6722, 0.8933], ["Al", 0.0416, 0.7771, 0.1234], ["O", 0.1977, 0.2256, 0.5415], ["O", 0.5316, 0.2108, 0.377], ["Al", 0.9872, 0.3278, 0.2117], ["O", 0.966, 0.4519, 0.9325], ["O", 0.7255, 0.0393, 0.1702], ["O", 0.6202, 0.017, 0.512], ["O", 0.3121, 0.6357, 0.5452], ["Al", 0.7706, 0.7349, 0.2271], ["Al", 0.3527, 0.5523, 0.1595], ["O", 0.5099, 0.9279, 0.3447], ["O", 0.3207, 0.4483, 0.7343], ["O", 0.0227, 0.8485, 0.4758], ["O", 0.3164, 0.6921, 0.8308], ["Al", 0.7468, 0.391, 0.6697], ["Al", 0.2642, 0.0942, 0.4723], ["O", 0.9532, 0.0621, 0.3052], ["O", 0.5417, 0.2938, 0.0771], ["O", 0.848, 0.2692, 0.1901], ["O", 0.844, 0.9494, 0.5087], ["O", 0.1229, 0.3074, 0.7364], ["O", 0.5298, 0.7362, 0.2354], ["O", 0.5035, 0.0887, 0.1627], ["Al", 0.1382, 0.823, 0.3832], ["Hf", 0.3371, 0.8122, 0.0132], ["O", 0.8978, 0.3629, 0.6727], ["O", 0.1374, 0.021, 0.4175], ["O", 0.6511, 0.3614, 0.2778], ["O", 0.0425, 0.4021, 0.5173], ["O", 0.1064, 0.8728, 0.24], ["O", 0.5801, 0.1413, 0.9014], ["Hf", 0.6018, 0.9185, 0.1754], ["Al", 0.8173, 0.1277, 0.2564], ["Al", 0.0191, 0.2759, 0.619], ["Hf", 0.93, 0.5381, 0.5788], ["O", 0.5449, 0.5391, 0.4324], ["Al", 0.6268, 0.6287, 0.5433], ["O", 0.0771, 0.326, 0.0933], ["Al", 0.2804, 0.2828, 0.6897], ["O", 0.5466, 0.5528, 0.6602], ["O", 0.5288, 0.9515, 0.7625], ["O", 0.516, 0.7705, 0.5201], ["O", 0.1606, 0.8263, 0.0271], ["O", 0.9244, 0.4704, 0.2483], ["O", 0.0674, 0.6156, 0.1256], ["O", 0.2409, 0.4493, 0.1521], ["Hf", 0.4084, 0.4697, 0.5755], ["O", 0.3436, 0.1217, 0.0118], ["Al", 0.4955, 0.1527, 0.0164], ["Al", 0.8053, 0.8113, 0.9694], ["Al", 0.5682, 0.5863, 0.2851], ["Al", 0.8228, 0.5088, 0.9269], ["O", 0.4993, 0.5029, 0.1658], ["O", 0.723, 0.7493, 0.5108], ["O", 0.7213, 0.7876, 0.0905], ["Al", 0.3418, 0.0819, 0.1886], ["Al", 0.6289, 0.8636, 0.4458], ["O", 0.6804, 0.2902, 0.5677], ["Al", 0.1125, 0.4805, 0.0538], ["O", 0.0802, 0.8115, 0.8056], ["Al", 0.0718, 0.4334, 0.8229], ["O", 0.6114, 0.6968, 0.8528], ["O", 0.9612, 0.1402, 0.5592], ["O", 0.2944, 0.827, 0.4114], ["Al", 0.9704, 0.6974, 0.7833], ["Al", 0.9824, 0.0107, 0.462], ["O", 0.3444, 0.082, 0.3485], ["Al", 0.2509, 0.0813, 0.8951], ["O", 0.4888, 0.4869, 0.9087], ["O", 0.7559, 0.1139, 0.7289], ["Hf", 0.7689, 0.1058, 0.5626], ["O", 0.7186, 0.4599, 0.8108], ["O", 0.9166, 0.6328, 0.4333], ["O", 0.9472, 0.8641, 0.0134], ["O", 0.921, 0.7389, 0.2229], ["Al", 0.9877, 0.6127, 0.2917], ["O", 0.7136, 0.8515, 0.314], ["O", 0.1039, 0.0601, 0.906], ["O", 0.3504, 0.9002, 0.1724], ["Al", 0.3281, 0.539, 0.8758], ["O", 0.359, 0.2567, 0.2103], ["Al", 0.5679, 0.4424, 0.0386], ["Al", 0.2607, 0.5981, 0.4011], ["O", 0.4044, 0.2983, 0.5979], ["O", 0.3032, 0.8698, 0.6559], ["O", 0.3448, 0.6438, 0.2858], ["Al", 0.3682, 0.7844, 0.5438], ["O", 0.5071, 0.8767, 0.0051], ["O", 0.9094, 0.7177, 0.6462], ["O", 0.7279, 0.4687, 0.0474], ["O", 0.298, 0.9247, 0.869], ["Al", 0.2113, 0.2885, 0.1806]]}, "run_times": ["r²SCAN and HSE06 on the channel in our DFT code, 2 runs (3 to 12 atoms): 17 to 235 s each on 16 vCPUs (AMD EPYC, Intel Xeon).", "melt and quench of the film with PET-MAD, 16 runs (175 atoms): 2,437 to 3,177 s each on 4 vCPUs (AMD EPYC).", "relaxation of the sheet on the film with PET-MAD and D3, 16 runs (211 atoms): 517 to 1,259 s each on 4 vCPUs (AMD EPYC).", "r²SCAN+rVV10 relaxation of the stack in our DFT code, 16 runs (211 atoms): 103 to 193 s each on 16 vCPUs (AMD EPYC, Intel Xeon).", "melt, quench and vibrations of the glass with PET-MAD, on its energy's gradient, 6 runs (120 atoms): 5,559 to 5,728 s each on 4 vCPUs (AMD EPYC).", "r²SCAN relaxation of the glass in our DFT code, 6 runs (120 atoms): 136 to 316 s each on 16 vCPUs (AMD EPYC, Intel Xeon).", "levels of the glass in our DFT code, once with HSE06 and twice with dielectric-dependent PBE0, 6 runs (120 atoms): 265 to 451 s each on 16 vCPUs (AMD EPYC, Intel Xeon)."]}